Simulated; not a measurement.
{"formula": "Mo2Mn4Zn3C3", "space_group": "C2/c", "property": "magnetic ground state among collinear orders", "method": {"name": "r²SCAN", "program": "dft", "known_error": "On metals of V to Ni other than oxides and halides in our tests, it told rightly whether a magnet has a net moment or is an antiferromagnet in 82 of 96, made strong magnets' net moments 14% too large on average, and gave moments to 13 of 22 that have no magnetic order. Its competing phases and elements may have used any of our builds. Put on one zero, their energies agreed within 0.13 meV per atom in nine of ten, but about one magnetic run in fifty ended in another state."}, "notes": ["The moments are spins alone, and a site's is that within a sphere whose radius is about 0.4 of its atom's shortest bond.", "A label such as Mn1 counts that element's sites, in the structure's order.", "Plain r²SCAN's moments in the antiferromagnetic metals that we tested were about right where the measured ones are large, but 1 to 2 μB too high where those are about 2 μB or less. Plain r²SCAN also gives moments, small or large, to many metals that have no magnetic order."], "caution": "Some of these results are doubtful; see the notes after them.", "values": {"magnetic_order": "antiferromagnetic", "kind_of_order_is_decided_in_this_method": true, "net_moment_μB_per_formula_unit": 0.0, "site_moments_μB": {"Mn1": [2.58, -2.58], "Mn2": [2.58, -2.58]}, "list_of_orders": [{"order": "the ground state's order (spins opposed in none of the Mn1–Mn2 pairs at 2.71 Å and all of the Mn1–Mn1 pairs at 2.72 Å)", "energy_meV_per_magnetic_atom": -40}, {"order": "spins opposed in all of the Mn1–Mn2 pairs at 2.71 Å and none of the Mn1–Mn1 pairs at 2.72 Å", "energy_meV_per_magnetic_atom": -40}, {"order": "spins opposed in 1/4 of the Mn1–Mn2 pairs at 2.71 Å and all of the Mn1–Mn1 pairs at 2.72 Å", "energy_meV_per_magnetic_atom": -0.3}, {"order": "parallel spins", "energy_meV_per_magnetic_atom": 0}]}, "structure": {"cell": {"a": 8.826, "b": 5.082, "c": 13.145, "beta": 102.99}, "sites": [["Mo", "8f", 0.0544, 0.0847, 0.9088], ["Mn", "8f", 0.1113, 0.4166, 0.0851], ["Mn", "8f", 0.222, 0.4157, 0.4149], ["Zn", "4e", 0, 0.5312, 0.25], ["Zn", "8f", 0.1927, 0.1095, 0.2499], ["C", "4c", 0.25, 0.25, 0], ["C", "8f", 0.0847, 0.2539, 0.5]], "relaxed_in": "r²SCAN", "starting_structure": "a calculated one from the Open Quantum Materials Database"}, "ground_state": {"method": "r²SCAN", "program": "dft", "energy_above_hull_meV_per_atom": 54}, "notes_on_the_results": {"notes": ["By their coarse meshes of k-points, the list's energies can be several meV off.", "Spins are opposed in all of the Mn2–Mn2 pairs at 2.76 Å and in all of the Mn1–Mn1 pairs at 2.76 Å.", "This is the lowest state found from 58 collinear starts. The list's distances and energies, per Mn, are from rougher runs with fewer k-points, on the structure relaxed from parallel spins. With the two compared states relaxed and with the full k-points, this state lies 53 meV per Mn below parallel spins. The list leaves out further states, from +0.2 up."]}}